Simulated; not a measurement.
{"material": "amorphous LaAlO₃", "defect": "O vacancy", "method": "These results are calculated by density functional theory, in the hybrid HSE06 unless a key names another functional. The film is modelled by 6 periodic cells, with no surface, which were chosen from 8 for a low energy and a wide gap. First the learned potential PET-MAD-S 1.6 quenched them from the melt at about 60 K/ps, with springs to keep hot anions from pairing. r²SCAN then aged each by keeping whichever of over 100 local disturbances lowered it, and r²SCAN+rVV10 relaxed it to zero stress. Plain r²SCAN then relaxed its atoms once more. Each site is a random O atom of a cell. The film only relaxes about the defect, and isn't melted or annealed with it. The search can move the defect by a bond or more, and to another place at each charge. Our plane-wave PAW DFT code relaxed each charge at fixed volume and spin, first in r²SCAN (500 eV) from distorted starts and from the neighbouring charges' structures, and then in HSE06 (450 eV) from the best of those, at the k-point (¼, ¼, ¼), with Γ too for the band edges. Spin–orbit coupling and zero-point motion are left out. Charged cells have Kumagai and Oba's correction, and vertical levels that of Gake et al., both in our own code, with the film's dielectric constants from perturbation theory in r²SCAN, at Γ in one to three of its cells.", "known_error": "In our tests, mostly on vacancies, H and main-group guests in oxides and nitrides, a site's thermodynamic level in HSE06 moved by 0.05 eV in VASP at the same structures (root mean square), by 0.2 in a cell four times as large, and by 0.2 with 60% more starts, which moved a mean of six sites by 0.1. Most hardly moved, and a few by 1 eV or more. Those starts moved HSE06's vertical levels by 0.4 eV, and formation energies in both HSE06 and r²SCAN by 0.2, apart from two sites in Si₃N₄. Where we compared them, HSE06's gaps of such cells lay from about 1.5 eV under measured ones (SiO₂ and AlN) to about 1 over (Nb₂O₅), so whether a level near an edge is in a real film's gap isn't settled.", "check_against_measurements": "In HSE06, eleven vertical levels in amorphous oxides were 0.9 eV from measured absorption, photoemission and detrapping energies (root mean square), which misses our bar of 0.6, though an absorption also has the attraction that these leave out. The error in a change was 1.2 eV, against 2.1 for predicting none. HSE06's thermodynamic levels in two silicate glasses failed against redox potentials in melts: under 80% of pairs were in order, and changes were worse than predicting none. A melt compensates each charge and these cells don't, and the errors follow the defect's charge, by about 1 eV for each unit.", "definitions": "A level is the Fermi level at which two relaxed charges are equal in energy, whatever barrier lies between them. A vertical level keeps the atoms of its first charge, and has no attraction between electron and hole. Each method's edges are its own highest filled and lowest empty levels of the same cell with nothing added. They can be tail states, and they and the film's own traps can lie on the miscoordinated atoms that a fast quench leaves. U is the level at which a charge gains an electron less that at which it loses one. It is given only at sites where every carrier is on or beside the defect, so its mean needn't be the difference of the mean levels. A carrier counts as spread if under about half of it lies in a sphere of 15 atoms' volume. So small a cell can't hold a shallow, hydrogen-like state. A state with no unpaired electron is spin-restricted. Each method has its own state of each charge, which is the lowest that it found, except that one with a spread carrier has to be 0.7 eV lower to count, and one with a carrier trapped elsewhere 0.5 eV. Charges that weren't tried can be lower, as the film itself can trap further carriers. A bond is any contact within 0.45 Å of the covalent radii's sum that no third atom bridges at over 80°. Formation energies have the Fermi level at the method's own valence edge, and exchange atoms with O₂ molecules. They leave out what the glass itself gained, where undoing the defect shows a gain. That as first relaxed is of the vacancy where it was made, with no search. An atom's spin or share is that in its Voronoi cell.", "charges_tried": ["+2", "+1", "0", "−1", "−2"], "site": "3 of 6", "place_angstrom": [6.68, 6.4, 9.81], "bonds_of_the_O_that_was_there_in_r2scan": "Al at 1.76, La at 2.40, La at 2.42 Å", "the_host_cells_atoms_by_number_of_bonds_in_r2scan": {"Al": {"4": 19, "5": 2}, "La": {"6": 5, "7": 14, "8": 1, "9": 1}, "O": {"3": 23, "4": 38, "5": 2}}, "structure_before_relaxing_made_from_the_r2scan_host": {"lattice_angstrom": [[11.332, 0.289, -0.009], [0.288, 11.696, -0.043], [-0.014, -0.048, 11.391]], "positions_angstrom": {"Al1": [4.22, 6.89, 7.41], "Al2": [6.36, 9.76, 7.39], "Al3": [9.14, 10.61, 2.64], "Al4": [6.61, 5.69, 11.42], "Al5": [6.02, 2.15, 4.17], "Al6": [5.39, 3.03, 1.18], "Al7": [9.27, 9.07, 5.25], "Al8": [6.73, 0.78, 8.24], "Al9": [10.69, 9.24, 0.41], "Al10": [2.46, 10.74, 2.76], "Al11": [7.41, 11.11, 5.25], "Al12": [1.83, 2.21, 9.28], "Al13": [9.64, 5.77, 4.71], "Al14": [2.27, 3.76, 0.57], "Al15": [2.52, 9.67, 0.08], "Al16": [8.37, 2.14, 6.21], "Al17": [7.69, 10.4, 10.29], "Al18": [0.33, 8.42, 3.4], "Al19": [1.83, 5.72, 2.81], "Al20": [10.42, 1.6, 8.35], "Al21": [4.08, 7.48, 1.73], "La22": [7.16, 7.53, 2.71], "La23": [0.74, 7.24, 6.71], "La24": [10.28, 5.28, 1.05], "La25": [4.07, 8.84, 4.82], "La26": [1.41, 10.44, 8.62], "La27": [11.18, 1.09, 0.65], "La28": [5.16, 8.24, 10.09], "La29": [1.58, 6.44, 10.12], "La30": [5.7, 11.02, 2.06], "La31": [7.32, 6.85, 6.57], "La32": [8.86, 7.44, 9.9], "La33": [4.57, 4.0, 8.62], "La34": [3.71, 0.55, 6.22], "La35": [1.33, 3.65, 6.16], "La36": [4.19, 0.34, 10.24], "La37": [10.05, 4.83, 7.87], "La38": [11.36, 0.13, 5.2], "La39": [4.44, 5.01, 4.81], "La40": [2.5, 2.06, 3.14], "La41": [8.19, 2.7, 10.36], "La42": [8.75, 2.63, 3.09], "O43": [0.9, 5.41, 8.15], "O44": [11.14, 5.66, 5.6], "O45": [5.4, 5.62, 7.05], "O46": [0.99, 8.23, 8.74], "O47": [1.59, 5.32, 1.06], "O48": [2.4, 3.65, 10.2], "O49": [7.17, 2.9, 5.22], "O50": [5.68, 11.31, 8.11], "O51": [2.44, 10.52, 6.48], "O52": [1.12, 2.66, 1.25], "O53": [5.78, 10.42, 5.69], "O54": [2.11, 4.34, 3.9], "O55": [7.66, 9.73, 2.36], "O56": [4.38, 2.38, 4.61], "O57": [1.89, 9.23, 3.41], "O58": [7.91, 9.44, 6.34], "O59": [3.21, 10.84, 1.17], "O60": [9.77, 1.91, 5.15], "O61": [5.22, 8.37, 7.45], "O62": [3.37, 9.92, 9.95], "O63": [4.96, 8.77, 2.56], "O64": [3.75, 3.53, 1.46], "O65": [8.91, 7.47, 4.58], "O66": [0.89, 0.22, 2.89], "O67": [9.0, 2.55, 7.82], "O68": [10.5, 9.46, 2.22], "O69": [1.67, 1.52, 5.32], "O70": [3.71, 6.55, 9.04], "O71": [6.22, 3.98, 11.37], "O72": [3.38, 6.54, 3.02], "O73": [3.4, 4.09, 6.66], "O74": [10.83, 7.5, 11.33], "O75": [9.23, 0.47, 2.06], "O76": [9.17, 9.74, -0.37], "O77": [10.13, 1.41, 10.04], "O78": [1.7, 0.75, 10.23], "O79": [11.07, 11.86, 7.42], "O80": [11.04, 9.12, 5.07], "O81": [8.59, 5.1, 5.97], "O82": [5.89, 6.99, 4.61], "O83": [8.08, 6.33, 0.85], "O84": [9.42, 4.93, 10.08], "O85": [7.49, 0.6, 6.64], "O86": [9.46, 3.07, 0.93], "O87": [0.76, 9.86, 11.37], "O88": [0.43, 2.48, 8.23], "O89": [7.25, 9.23, 8.97], "O90": [6.58, 0.5, 3.95], "O91": [6.18, 2.37, 8.69], "O92": [3.1, 7.04, 6.08], "O93": [3.8, 11.29, 3.76], "O94": [7.56, 0.32, 9.71], "O95": [3.06, 8.03, 0.41], "O96": [5.42, 6.73, 0.87], "O97": [9.02, 10.65, 4.44], "O98": [5.25, 1.35, 0.69], "O99": [0.45, 6.73, 3.13], "O100": [9.46, 4.92, 3.2], "O101": [3.29, 1.79, 8.36], "O102": [9.52, 7.13, 7.76], "O103": [6.15, 10.3, -0.23], "O104": [6.32, 3.06, 2.68]}}, "gap_in_hse06_ev": 5.32, "gap_in_r2scan_ev": 4.25, "levels": [{"charges": "+2/+1", "above_valence_edge_in_hse06_ev": 4.21, "below_conduction_edge_in_hse06_ev": 1.11, "above_valence_edge_in_r2scan_ev": 3.53}, {"charges": "+1/0", "above_valence_edge_in_hse06_ev": 4.28, "below_conduction_edge_in_hse06_ev": 1.05, "above_valence_edge_in_r2scan_ev": 3.55}, {"charges": "0/−1", "above_valence_edge_in_hse06_ev": 4.97, "below_conduction_edge_in_hse06_ev": 0.36, "above_valence_edge_in_r2scan_ev": 4.03}, {"charges": "−1/−2", "above_valence_edge_in_hse06_ev": 5.01, "below_conduction_edge_in_hse06_ev": 0.31, "above_valence_edge_in_r2scan_ev": 4.17}], "vertical_levels": [{"from_charge": "+2", "to_charge": "+1", "above_valence_edge_in_hse06_ev": 5.15, "below_conduction_edge_in_hse06_ev": 0.17}, {"from_charge": "+1", "to_charge": "+2", "above_valence_edge_in_hse06_ev": 2.94, "below_conduction_edge_in_hse06_ev": 2.38}, {"from_charge": "+1", "to_charge": "0", "above_valence_edge_in_hse06_ev": 5.33, "below_conduction_edge_in_hse06_ev": 0.0, "notes_on_hse06": ["Here it lies within the conduction band."]}, {"from_charge": "0", "to_charge": "+1", "above_valence_edge_in_hse06_ev": 2.25, "below_conduction_edge_in_hse06_ev": 3.08}, {"from_charge": "0", "to_charge": "−1", "above_valence_edge_in_hse06_ev": 5.74, "below_conduction_edge_in_hse06_ev": -0.42, "notes_on_hse06": ["Here it lies within the conduction band."]}, {"from_charge": "−1", "to_charge": "0", "above_valence_edge_in_hse06_ev": 4.05, "below_conduction_edge_in_hse06_ev": 1.28}, {"from_charge": "−1", "to_charge": "−2", "above_valence_edge_in_hse06_ev": 5.94, "below_conduction_edge_in_hse06_ev": -0.62, "notes_on_hse06": ["Here it lies within the conduction band."]}], "u_by_charge_in_hse06_ev": {"+1": 0.06, "0": 0.69, "−1": 0.04}, "neutral_formation_energy_as_first_relaxed_in_hse06_ev": 6.12, "neutral_formation_energy_as_first_relaxed_in_r2scan_ev": 6.37, "states_in_hse06": [{"charge": "+2", "unpaired_electrons": 0, "lowest_of_the_charges_tried_at_fermi_levels": "below 4.21 eV", "formation_energy_in_hse06_ev": -2.38, "formation_energy_in_r2scan_ev": -0.76, "correction_included_in_hse06_ev": 0.24, "O_atoms_that_moved_over_1.2_angstrom_and_may_have_moved_the_defect": 3, "unpaired_electrons_tried_in_either_method": [0], "starts": {"HSE06": 2, "r²SCAN": 13}, "largest_force_ev_per_angstrom": 0.042, "relaxed_positions_of_atoms_that_moved_over_0.15_angstrom": {"Al1": [3.48, 6.37, 7.36], "Al3": [9.17, 10.64, 2.8], "Al4": [6.72, 5.71, 11.25], "Al7": [9.28, 8.9, 5.52], "Al12": [1.93, 2.41, 9.02], "Al17": [7.66, 10.24, 10.29], "Al21": [4.19, 7.5, 1.6], "La22": [7.28, 7.56, 2.62], "La23": [0.63, 7.26, 6.51], "La28": [5.17, 8.13, 9.86], "La31": [6.99, 6.87, 6.57], "La32": [9.53, 7.85, 9.4], "La33": [4.82, 4.11, 8.9], "La35": [1.66, 3.72, 6.14], "La36": [4.28, 0.22, 10.34], "La37": [9.93, 4.66, 7.79], "La39": [4.65, 4.96, 4.34], "La41": [7.94, 2.2, 10.72], "O43": [-0.86, 5.42, 9.69], "O44": [11.03, 5.45, 5.79], "O45": [4.72, 5.23, 6.78], "O46": [0.6, 8.08, 8.74], "O52": [1.2, 2.48, 1.19], "O53": [5.61, 10.53, 5.71], "O56": [4.34, 2.43, 4.78], "O58": [7.65, 9.38, 6.22], "O64": [3.76, 3.34, 1.42], "O72": [3.52, 6.42, 2.79], "O73": [1.87, 5.53, 7.68], "O74": [10.97, 7.62, 11.45], "O78": [2.07, 0.78, 9.62], "O81": [8.45, 5.2, 6.11], "O82": [5.94, 6.85, 4.52], "O83": [8.16, 6.3, 0.72], "O84": [6.68, 6.03, 9.5], "O88": [0.35, 2.66, 8.2], "O91": [6.04, 2.17, 8.93], "O92": [2.94, 7.21, 5.93], "O94": [7.58, 0.14, 9.67], "O96": [5.55, 6.82, 0.66], "O97": [9.02, 10.58, 4.59], "O98": [5.71, 1.38, 0.64], "O101": [3.15, 2.61, 7.76], "O102": [9.61, 7.84, 7.05], "O104": [6.18, 3.18, 2.84]}}, {"charge": "+1", "unpaired_electrons": 1, "carriers": "on or beside the defect", "lowest_of_the_charges_tried_at_fermi_levels": "above 4.21 eV and below 4.28 eV", "formation_energy_in_hse06_ev": 1.84, "formation_energy_in_r2scan_ev": 2.76, "correction_included_in_hse06_ev": 0.01, "O_atoms_that_moved_over_1.2_angstrom_and_may_have_moved_the_defect": 3, "atoms_with_most_spin": [{"atom": "La37", "spin": 0.24, "from_where_the_vacancy_was_made_angstrom": 4.2, "bonds": "O at 2.21, O at 2.27, O at 2.41, O at 2.48, O at 2.51 Å"}, {"atom": "La41", "spin": 0.23, "from_where_the_vacancy_was_made_angstrom": 4.4, "bonds": "O at 2.38, O at 2.39, O at 2.39, O at 2.59, O at 2.70, O at 2.85, O at 2.91 Å"}], "other_minima": [{"uncorrected_energy_over_this_in_hse06_ev": 0.89, "unpaired_electrons": 1}], "unpaired_electrons_tried_in_either_method": [1], "starts": {"HSE06": 3, "r²SCAN": 25}, "largest_force_ev_per_angstrom": 0.045, "relaxed_positions_of_atoms_that_moved_over_0.15_angstrom": {"Al1": [3.71, 6.59, 7.37], "Al2": [6.14, 9.75, 7.33], "Al3": [9.18, 10.6, 2.82], "Al4": [6.83, 5.78, 11.33], "Al7": [9.3, 8.91, 5.58], "Al11": [7.31, 10.99, 5.25], "Al12": [1.85, 2.38, 9.04], "Al13": [9.54, 5.74, 4.9], "Al16": [8.33, 1.91, 6.24], "Al21": [4.21, 7.53, 1.62], "La24": [10.29, 5.36, 1.28], "La26": [1.58, 10.39, 8.53], "La27": [11.09, 1.04, 0.76], "La31": [6.99, 6.91, 6.53], "La32": [9.21, 7.67, 9.49], "La33": [4.6, 4.08, 8.78], "La35": [1.55, 3.73, 6.17], "La36": [4.3, 0.3, 10.34], "La37": [9.79, 4.56, 7.89], "La39": [4.55, 5.07, 4.46], "La41": [7.98, 2.34, 10.64], "O43": [-0.39, 5.88, 8.88], "O44": [11.01, 5.42, 5.86], "O45": [4.98, 5.39, 6.83], "O46": [1.33, 8.16, 8.65], "O50": [5.52, 11.29, 8.15], "O52": [1.16, 2.51, 1.2], "O53": [5.55, 10.52, 5.69], "O56": [4.34, 2.52, 4.79], "O58": [7.55, 9.35, 6.16], "O61": [5.06, 8.28, 7.38], "O64": [3.74, 3.35, 1.37], "O67": [8.88, 2.32, 7.87], "O70": [3.94, 6.44, 9.17], "O72": [3.5, 6.46, 2.79], "O73": [2.24, 5.44, 7.61], "O78": [2.04, 0.8, 9.72], "O81": [8.43, 5.22, 6.19], "O82": [5.94, 6.86, 4.5], "O83": [8.21, 6.27, 0.95], "O84": [7.05, 6.46, 9.71], "O85": [7.35, 0.47, 6.66], "O88": [0.28, 2.61, 8.21], "O91": [5.94, 2.19, 8.88], "O92": [3.01, 7.14, 5.83], "O93": [3.78, 11.46, 3.66], "O96": [5.61, 6.88, 0.73], "O97": [9.03, 10.56, 4.62], "O98": [5.69, 1.44, 0.64], "O100": [9.52, 4.85, 3.4], "O101": [3.07, 2.55, 7.77], "O102": [9.63, 8.08, 7.16], "O104": [6.18, 3.2, 2.83]}}, {"charge": "0", "unpaired_electrons": 0, "carriers": "on or beside the defect", "lowest_of_the_charges_tried_at_fermi_levels": "above 4.28 eV and below 4.97 eV", "formation_energy_in_hse06_ev": 6.12, "formation_energy_in_r2scan_ev": 6.32, "other_minima": [{"uncorrected_energy_over_this_in_hse06_ev": 0.08, "unpaired_electrons": 0}, {"uncorrected_energy_over_this_in_hse06_ev": 0.32, "unpaired_electrons": 0}], "unpaired_electrons_tried_in_either_method": [0, 2], "starts": {"HSE06": 3, "r²SCAN": 35}, "largest_force_ev_per_angstrom": 0.014}, {"charge": "−1", "unpaired_electrons": 1, "carriers": "on or beside the defect", "lowest_of_the_charges_tried_at_fermi_levels": "above 4.97 eV and below 5.01 eV", "formation_energy_in_hse06_ev": 11.08, "formation_energy_in_r2scan_ev": 10.35, "correction_included_in_hse06_ev": 0.16, "atoms_with_most_spin": [{"atom": "La37", "spin": 0.17, "from_where_the_vacancy_was_made_angstrom": 4.2, "bonds": "O at 2.32, O at 2.39, O at 2.44, O at 2.45, O at 2.54, O at 2.67, O at 2.68 Å"}, {"atom": "La41", "spin": 0.13, "from_where_the_vacancy_was_made_angstrom": 4.2, "bonds": "O at 2.35, O at 2.38, O at 2.46, O at 2.53, O at 2.55, O at 2.78 Å"}, {"atom": "La32", "spin": 0.11, "from_where_the_vacancy_was_made_angstrom": 2.6, "bonds": "O at 2.31, O at 2.43, O at 2.46, O at 2.52, O at 2.65, O at 2.68 Å"}, {"atom": "Al4", "spin": 0.11, "from_where_the_vacancy_was_made_angstrom": 1.6, "bonds": "O at 1.80, O at 1.82, O at 1.84 Å"}], "other_minima": [{"uncorrected_energy_over_this_in_hse06_ev": -0.2, "unpaired_electrons": 1, "carriers": "some trapped elsewhere in the film"}], "unpaired_electrons_tried_in_either_method": [1], "starts": {"HSE06": 3, "r²SCAN": 35}, "largest_force_ev_per_angstrom": 0.012, "relaxed_positions_of_atoms_that_moved_over_0.15_angstrom": {"Al4": [6.69, 5.74, 11.22], "La29": [1.42, 6.34, 10.07], "La32": [9.06, 7.43, 9.93], "La41": [8.02, 2.51, 10.42], "O43": [1.03, 5.39, 7.99], "O64": [3.74, 3.36, 1.43], "O74": [10.92, 7.63, 11.47], "O83": [8.19, 6.3, 0.74], "O84": [10.47, 5.42, 10.13], "O91": [6.09, 2.23, 8.78], "O98": [5.45, 1.34, 0.58]}}, {"charge": "−2", "unpaired_electrons": 0, "carriers": "on or beside the defect", "lowest_of_the_charges_tried_at_fermi_levels": "above 5.01 eV", "formation_energy_in_hse06_ev": 16.09, "formation_energy_in_r2scan_ev": 14.52, "correction_included_in_hse06_ev": 0.45, "unpaired_electrons_tried_in_either_method": [0], "starts": {"HSE06": 1, "r²SCAN": 33}, "largest_force_ev_per_angstrom": 0.015, "relaxed_positions_of_atoms_that_moved_over_0.15_angstrom": {"Al3": [9.16, 10.61, 2.81], "Al4": [6.67, 5.75, 11.24], "Al7": [9.37, 8.9, 5.58], "La29": [1.37, 6.31, 10.02], "La41": [8.05, 2.58, 10.36], "O43": [0.96, 5.42, 7.96], "O58": [7.74, 9.43, 6.31], "O75": [9.26, 0.48, 2.21], "O83": [8.2, 6.34, 0.7], "O84": [10.4, 5.39, 10.07], "O91": [6.12, 2.26, 8.76], "O97": [9.06, 10.56, 4.6], "O98": [5.39, 1.33, 0.63], "O102": [9.71, 7.83, 7.07]}}]}